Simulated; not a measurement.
{"formula": "CaMgTe2", "space_group": "R-3m", "property": "infrared spectrum", "method": {"name": "r²SCAN+rVV10, from the harmonic vibrations at Γ and the Born charges, with the response to a field in r²SCAN", "program": "dft", "known_error": "In our tests of r²SCAN on 200 measured infrared and Raman lines of 41 crystals, half of the frequencies were within 1.6% and nine in ten within 7%, soft ones worst, but no intensity was compared with a measurement."}, "notes": ["By symmetry, the optical modes are A1g + Eg, seen in Raman spectra alone; and 2A2u + 2Eu, seen in infrared spectra alone.", "Only a few kinds of bond are examined in naming a mode's motion, so it may also stretch others.", "The lines are at their harmonic, transverse frequencies. Stability away from Γ wasn't calculated. Intensities are areas, averaged over directions and for a mole of the formula as it's written. A relative one has the largest as 100, and is null where symmetry forbids the line. Brackets give the direction of the field that is absorbed. Only the main shares of the kinetic energy are given.", "The values leave out spin–orbit coupling.", "The remaining notes are on the crystal's structure and ground state.", "The gap in r²SCAN+rVV10 is typically 20 to 30% too narrow, by our tests.", "With spin–orbit coupling a gap in r²SCAN+rVV10 is usually too narrow, so it needn't be nearer the real one than the gap without."], "structure": {"cell": {"a": 4.335, "c": 21.322}, "sites": [["Ca", "3a", 0, 0, 0], ["Mg", "3b", 0, 0, 0.5], ["Te", "6c", 0, 0, 0.2436]], "relaxed_in": "r²SCAN+rVV10", "starting_structure": "a calculated one from the Alexandria database"}, "values": {"infrared_active_lines": 4, "strongest_line_cm-1": 162, "its_intensity_km_per_mol": 998, "total_intensity_km_per_mol": 1497, "highest_polar_longitudinal_frequency_cm-1": 258, "lines": [{"frequency_cm-1": 83, "symmetry": "Eg", "relative_intensity": null, "raman_active": true, "kinetic_energy": "Te 100%"}, {"frequency_cm-1": 124, "symmetry": "A1g", "relative_intensity": null, "raman_active": true, "kinetic_energy": "Te 100%"}, {"frequency_cm-1": 147, "symmetry": "Eu (⊥ c)", "relative_intensity": 0, "raman_active": false, "kinetic_energy": "Ca 54%, Mg 45%", "motion": "stretches Ca–Te and Mg–Te"}, {"frequency_cm-1": 160, "symmetry": "A2u (∥ c)", "relative_intensity": 48, "raman_active": false, "kinetic_energy": "Ca 48%, Mg 31%, Te 20%", "motion": "stretches Ca–Te"}, {"frequency_cm-1": 162, "symmetry": "Eu (⊥ c)", "relative_intensity": 100, "raman_active": false, "kinetic_energy": "Mg 47%, Ca 33%, Te 19%", "motion": "stretches Mg–Te and Ca–Te"}, {"frequency_cm-1": 250, "symmetry": "A2u (∥ c)", "relative_intensity": 1, "raman_active": false, "kinetic_energy": "Mg 61%, Ca 39%", "motion": "stretches Mg–Te and Ca–Te"}]}, "ground_state": {"method": "r²SCAN+rVV10", "program": "dft", "energy_above_hull_meV_per_atom": 34, "magnetic_order": "none"}, "notes_on_the_results": {"notes": ["The Born charges, as means over directions and each element's atoms, are 2.42 for Ca, 2.55 for Mg and −2.49 for Te."]}, "run_times": {"this_property": ["r²SCAN+rVV10 finite-difference Γ-point phonons with their ground state (4 atoms, 108 k-points): 28 s on 4 vCPUs (AMD EPYC).", "r²SCAN DFPT permittivity and Born charges with their ground state (4 atoms, 108 k-points, 256-point k-mesh for the density and further k-points of its own for the field's response): 75 s on 4 vCPUs (Intel Xeon).", "Together these used 6.9 vCPU-minutes."]}}